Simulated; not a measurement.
{"formula": "CuPtCl6", "space_group": "C2/m", "property": "refractive index and optical absorption", "method": {"name": "r²SCAN+rVV10 by independent particles, moved to HSE06's gap, without excitons, local fields, phonons or spin–orbit coupling", "program": "dft", "known_error": "We have no test on magnets, and in our tests on 54 other crystals with direct gaps over 1.2 eV, it missed the refractive index measured below the gap by 3% on average."}, "notes": ["The onsets share the error of HSE06's gap. In our tests on 44 magnetic insulators of 3d metals, HSE06 missed the measured gap, mostly an edge of absorption, by 0.7 eV on average, and was usually too wide.", "The remaining notes are on the crystal's structure and ground state.", "r²SCAN binds monovalent Cu in halides too weakly against divalent Cu and the metal, by 0.3 to 0.5 eV for each Cu atom in our tests against measurement. So it makes the real CuCl, CuBr and CuI unstable, and halides with less Cu too stable.", "Without a U, the gap in r²SCAN+rVV10 of a compound with moments on an open d shell can be several times too narrow.", "r²SCAN+rVV10 can choose the wrong magnetic order, or give one to a crystal that really has none."], "caution": "Some of these results are doubtful; see the notes after them.", "structure": {"cell": {"a": 6.133, "b": 10.126, "c": 6.132, "beta": 112.65}, "sites": [["Cu", "2a", 0, 0, 0], ["Pt", "2d", 0, 0.5, 0.5], ["Cl", "4i", 0.2721, 0, 0.7291], ["Cl", "8j", 0.2455, 0.1548, 0.2463]], "relaxed_in": "r²SCAN+rVV10", "starting_structure": "a calculated one from the Alexandria database"}, "values": {"refractive_index_at_long_wavelengths": 2.31, "electronic_permittivity": 5.35, "refractive_index_at_589_nm": 2.64, "refractive_index_at_589_nm_by_polarisation": {"at 18° from a": 2.49, "at 41° from c": 2.57, "along b": 2.84}, "birefringence_at_long_wavelengths": 0.024, "birefringence_at_589_nm": 0.353, "abbe_number": null, "onset_of_direct_absorption_at_1_per_μm_eV": 1.67, "onset_above_band_gap_eV": 0.05, "onset_of_direct_absorption_at_10_per_μm_eV": 2.29, "direct_absorption_at_589_nm_per_μm": 0.25, "efficiency_of_an_ideal_solar_cell_0.5_μm_thick_by_direct_absorption_percent": 18.7}, "ground_state": {"method": "r²SCAN+rVV10", "program": "dft", "energy_above_hull_meV_per_atom": 10, "magnetic_order": "antiferromagnetic"}, "notes_on_the_results": {"notes": ["Every transition is moved up by 1.48 eV, which makes the least direct gap 1.64 eV, as in HSE06. That is also its band gap, to within 0.02 eV.", "The transition across r²SCAN+rVV10's least direct gap is forbidden or nearly so: its Kane energy 2|p|²/m is under 0.01 eV. The first transition at that point whose mean Kane energy is 1 eV or more lies 2.51 eV higher.", "Some polarisation reaches 1 per μm at 1.65 eV, but from 1.84 to 2.19 eV none does, and only at 2.41 eV do they all. The first polarisation lies along b and the last at 12° from a, 90° apart. In between, the strongest absorption falls back to 0.40 per μm, at 2.09 eV.", "Up to 9 eV, the mean ε₂, smoothed by 0.1 eV, has peaks of 2.7 at 2.4 eV, 9.3 at 4.2 eV, 4.4 at 5.5 eV and 3.6 at 7.4 eV.", "Light of 589 nm lies above the direct gap, so the index there is the real part of a complex one, which we haven't tested and which can change fast with the wavelength. The mean index doesn't rise from 656 nm to 486, where it is 2.49 and 2.04, so it has no Abbe number.", "Sunlight (AM1.5G) offers 24.7 mA/cm² above the band gap of 1.63 eV, of which a film 500 nm thick on a mirror, with no reflection at its front, absorbs 15.5. With only the radiative loss of a perfect absorber with that gap, a film's efficiency would be 18.7%. That is as uncertain as the absorption near the edge.", "The shift exceeds the gap that it corrects, so the strength of the absorption near the edge is uncertain. Where that absorption is strong, the index is uncertain too, even at long wavelengths. In a magnet one shift for all transitions is crude, and those within an ion's own shell, which colour many such crystals, are missing. Local fields would lower the index and the absorption most for light polarised perpendicular to its layers. In our tests on four layered semiconductors, that index less the one within the layers was 0.2 to 0.6 too high, so a large birefringence may be half the real one, and a small one many times too small or of the wrong sign. If p, d or f levels of Pt form a band edge, spin–orbit coupling mixes them, which can brighten a weak or forbidden transition, though not one that parity forbids, and can shrink the spread between polarisations.", "A weaker band lies below the main absorption, and the onset at 1 per μm may be either's."]}, "run_times": {"this_property": ["HSE06 single point with band energies (16 atoms, 24 k-points, bands at 7 k-points, spin-polarised): 86 s on 16 vCPUs (Intel Xeon).", "r²SCAN+rVV10 single point with independent-particle optics (16 atoms, 256 k-points, 156 bands, k·p interpolation between the k-points, spin-polarised): 2.7 min on 16 vCPUs (Intel Xeon).", "r²SCAN+rVV10 single point with independent-particle optics (16 atoms, 256 k-points, 1 k-point for the optics, 30 empty bands, spin-polarised): 84 s on 16 vCPUs (Intel Xeon).", "Together these used 88 vCPU-minutes."]}}